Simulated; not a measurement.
{"title": "Diffusion of Ir through Nb, by vacancies", "series": ["Guests in Nb, on the host's site", "Ir in elemental metals, on the host's site"], "method": "Plane-wave PAW DFT in our DFT code, in a neutral periodic cell of the ideal crystal, of fixed size, at 0 K, with no zero-point energy or spin–orbit coupling. The learned potential PET-OMat-S 1.0 proposed starting structures, and gives none of the values. r²SCAN relaxed them with quicker settings: a 2×2×2 k-mesh, a smearing of 0.2 eV, coarser grids, larger cores for a host's late metals, and plane waves that fade out around 390 eV. r²SCAN's energies are single points at those structures, on a 5×5×5 mesh (interpolated from a coarser one) with that cutoff at 570 eV and a search for lower electronic and magnetic states, and are extrapolated from a smearing of 0.1 eV to none. PBEsol, RPBE and optB86b-vdW gave single points on the coarse mesh, with spin only where r²SCAN has moments and with those structures stretched to each one's own lattice, and take r²SCAN's correction for the mesh.", "search": "The potential found 3 forms and tried 21 paths between them. r²SCAN then made 4 relaxations, screened the saddles that could matter by single points, and made 2 climbing-image elastic bands, from bent starts. No saddle's vibrations were calculated. The search allows one vacancy, within 5.2 Å of the guest, and at most one host atom on a wrong site, so it leaves out clusters of vacancies. This is diffusion through the perfect lattice, while in a real film grain boundaries are often much faster.", "definitions": "The migration barrier is the highest saddle of the lowest path found on which the guest can travel without end, over the defect's lowest form. The pair has to travel as a whole, so the vacancy must also get round the guest, or leave it and come back. A binding energy is positive where the two attract. The activation energies are the highest saddle over the lone guest on its site, with and without the cost of making the vacancy, and hold at low temperature while few guests are paired. But where a vacancy costs less than the binding energy, most guests on these sites are paired in equilibrium, so the one with equilibrium vacancies counts from the pair, and equals the migration barrier. Clusters aren't allowed for. A guest that prefers another sort of site has to pay that difference too. A removed host atom joins the host. A relaxation volume is by how much the defect would swell a free crystal, and directions are on the conventional cell's three axes.", "known_errors": "Against measurements, the main method's activation energies were 7% off on average (0.23 eV, and at worst 32% too low, for Pt in Pt) for self-diffusion in 9 metals, and 6% off on average (0.22 eV, and at worst 17% too high, for Al in Zr) for 14 solutes in Ni, W, Ti and Zr. Differences between guests in one host were off by 0.28 eV, which is 74% of their mean size, and 10 of the 11 over 0.3 eV had the right sign. That misses our mark for the differences. The barrier wasn't checked apart from the other terms. In tests, a final mesh 1.6 times as dense moved 9 barriers by 0.01 eV on average (0.4% of their size, and 0.03 eV at most), and 21 vacancies' formation energies by 0.03 eV on average (1.4% of their size, and 0.13 eV at most). Cells of twice the size moved 14 barriers by 0.09 eV on average (3.0% of their size, and 0.39 eV at most), and 12 vacancies' formation energies by 0.07 eV on average (2.3% of their size, and 0.29 eV at most). VASP in our DFT code's place moved 7 barriers by 0.01 eV on average (0.3% of their size, and 0.02 eV at most), and 4 vacancies' formation energies by 0.01 eV on average (0.3% of their size, and 0.02 eV at most). The search can miss a lower path or form. Of 53 routes that a test searched again, twice as hard and with other potentials, 4 ended with a saddle or a resting form over 0.1 eV lower, and 2 with one that much higher, by up to 23% of the barrier. Binding energies are less sure in proportion. The denser mesh moved 7 of them by 0.03 eV on average (9% of their size, and 0.06 eV at most), and the larger cells moved 10 by 0.04 eV (10%, and 0.14 eV at most).", "host": {"name": "Nb", "structure": "body-centred cubic", "space_group": "Im-3m (229)", "r²SCAN lattice constants, Å": [3.304, 3.304, 3.304], "r²SCAN bulk modulus, GPa": 175, "supercell": "108 sites, at least 14.02 Å from their images"}, "values": {"migration barrier, eV": {"r²SCAN": 2.02, "PBEsol": 1.95, "RPBE": 1.79, "optB86b-vdW": 1.87}, "vacancy's formation energy, eV": {"r²SCAN": 2.79, "PBEsol": 2.86, "RPBE": 2.61, "optB86b-vdW": 2.8}, "activation energy with equilibrium vacancies, eV": {"r²SCAN": 4.52, "PBEsol": 4.57, "RPBE": 4.15, "optB86b-vdW": 4.43}, "binding energy of the lowest pair, eV": {"r²SCAN": 0.28, "PBEsol": 0.24, "RPBE": 0.25, "optB86b-vdW": 0.24}, "activation energy at a fixed concentration of vacancies, eV": {"r²SCAN": 1.73, "PBEsol": 1.71, "RPBE": 1.54, "optB86b-vdW": 1.63}, "r²SCAN binding energy of a pair 4.67 Å apart, partly with the quicker settings, eV": -0.13, "the path's highest hop that moves the guest": {"in which": "the guest moves 3.03 Å", "its top over the lowest pair, eV": {"r²SCAN": 2.02, "PBEsol": 1.95, "RPBE": 1.79, "optB86b-vdW": 1.87}}, "directions": "That barrier is for travel in all three dimensions.", "agreement": "r²SCAN, PBEsol, RPBE and optB86b-vdW put the migration barrier from 1.79 to 2.02 eV, a spread of 11% of r²SCAN's value."}, "rates": {"about": "Each is log₁₀ of a rate in s⁻¹, as ν exp(−E/kT) with that functional's energy. ν is 2.1 THz, the frequency in a sine-shaped well of the limiting hop's r²SCAN height, length and mass. That leaves out the entropy and the number of equivalent hops, which can add two or more decades, and an error of 0.1 eV is 0.75 decades at 400 °C.", "one pair's passages over the highest saddle": {"100 °C": {"r²SCAN": -14.9, "PBEsol": -14.0, "RPBE": -11.8, "optB86b-vdW": -12.9}, "400 °C": {"r²SCAN": -2.8, "PBEsol": -2.3, "RPBE": -1.1, "optB86b-vdW": -1.7}, "800 °C": {"r²SCAN": 2.8, "PBEsol": 3.1, "RPBE": 3.9, "optB86b-vdW": 3.5}}, "one guest atom's, with equilibrium vacancies": {"100 °C": {"r²SCAN": -48.7, "PBEsol": -49.4, "RPBE": -43.7, "optB86b-vdW": -47.6}, "400 °C": {"r²SCAN": -21.5, "PBEsol": -21.9, "RPBE": -18.8, "optB86b-vdW": -20.9}, "800 °C": {"r²SCAN": -8.9, "PBEsol": -9.2, "RPBE": -7.2, "optB86b-vdW": -8.5}}}, "the lowest form, in r²SCAN": {"form": "The guest is on a site of Nb, 0.03 Å from its centre. Empty site: Nb (3.3 Å from the guest).", "guest's nearest atoms' distances, Å": {"Nb": [2.79, 2.79, 2.8, 2.81, 2.81, 2.81, 2.81, 2.82, 3.25, 3.26, 3.26, 3.26, 3.27]}, "guest's Bader charge, e": -2.04, "guest's Bader volume, Å³": 24.3, "guest's moment, μB": 0.0, "relaxation volume, Å³": -13.3, "atoms around the guest (x y z from it, Å)": "Nb 1.71 -1.56 -1.56; Nb 1.72 1.56 1.56; Nb 1.70 1.57 -1.57; Nb 1.73 -1.57 1.57; Nb -1.59 1.64 1.64; Nb -1.59 -1.64 -1.64; Nb -1.59 -1.64 1.64; Nb -1.60 1.64 -1.64; Nb 0.05 -3.25 0.00; Nb 0.05 0.00 3.25; Nb 0.04 3.26 0.00; Nb 0.04 0.00 -3.26; Nb -3.27 0.00 0.00"}, "the highest saddle, in r²SCAN": {"on a hop in which": "the guest moves 3.03 Å", "guest's nearest atoms' distances, Å": {"Nb": [2.74, 2.74, 2.74, 2.74, 2.74, 2.75, 3.39, 3.4, 3.41, 3.49, 3.49, 3.51]}, "guest's Bader charge, e": -1.67, "guest's Bader volume, Å³": 26.2, "guest's moment, μB": 0.0, "relaxation volume, Å³": -11.7, "atoms around the guest (x y z from it, Å)": "Nb 0.84 0.84 2.47; Nb 0.84 -2.47 -0.84; Nb -0.73 2.54 0.73; Nb -2.47 0.84 -0.85; Nb 2.54 -0.74 0.73; Nb -0.73 -0.73 -2.54; Nb -2.33 0.82 2.32; Nb -2.33 -2.33 -0.83; Nb 0.83 -2.34 2.34; Nb 2.42 2.42 0.71; Nb 2.42 -0.71 -2.42"}, "path": {"about": "Energies here are r²SCAN's with the quicker settings, over form A, which is the lowest with the final ones. These hops can be repeated without end, and each round advances the guest by 1.65 Å along [0 0 1] on average.", "forms": {"A": {"energy, eV": 0.0, "form": "The guest is on a site of Nb, 0.03 Å from its centre. Empty site: Nb (3.3 Å from the guest)."}, "B": {"energy, eV": 0.45, "form": "The guest is on a site of Nb, 0.08 Å from its centre. Empty site: Nb (2.9 Å from the guest)."}}, "hops": [{"from": "A", "to": "B", "in which": "an atom of Nb moves 2.55 Å", "top, eV": 0.8}, {"from": "B", "to": "B", "in which": "the guest moves 3.03 Å", "top, eV": 1.99}, {"from": "B", "to": "A", "in which": "an atom of Nb moves 2.55 Å", "top, eV": 0.8}]}, "run_times": ["r²SCAN relaxation of the perfect supercell, in our DFT code (108 atoms): 98 s on 16 vCPUs (AMD EPYC).", "r²SCAN single points at the full cutoff, on the fine mesh with a search for lower electronic states, and on the coarse mesh, in our DFT code, 5 runs (107 to 108 atoms): 44 to 51 s each on one H100.", "single points in PBEsol, RPBE, optB86b-vdW, in our DFT code, 4 runs (107 to 108 atoms): 11 to 19 s each on one H100.", "relaxations of a reference crystal or molecule in each functional, in our DFT code, 4 runs (1 atoms): 7 to 12 s each on 8 vCPUs (AMD EPYC).", "a search for forms and paths with the learned potential PET-OMat-S 1.0, which only proposes structures (107 atoms): 144 s on 8 vCPUs (Intel Xeon).", "a stretch of the search for the lowest path, which is many r²SCAN relaxations and elastic bands, in our DFT code (107 atoms): 71 s on one H100.", "a search for single sites' forms with the learned potential PET-OMat-S 1.0, which only proposes structures, 2 runs (107 to 108 atoms): 67 to 119 s each on 4 vCPUs (AMD EPYC).", "r²SCAN relaxations of one site, in our DFT code, 2 runs (107 to 108 atoms): 88 to 271 s each on 8 vCPUs (AMD EPYC, AMD EPYC 9755)."]}